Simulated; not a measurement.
{"formula": "Cs2AgScI6", "space_group": "Fm-3m", "property": "relaxed structure and formation energy", "method": {"name": "r²SCAN+rVV10", "program": "our DFT code"}, "notes": ["A learned potential took the relaxation's first steps, and DFT finished it. No distortion of lower symmetry was looked for, except any that an order of spins or orbitals brings, so the crystal may be unstable against one.", "The values with spin–orbit coupling rest on a further run, with no atom moved. All the others leave it out. In our tests on six compounds, our DFT code and VASP differed by 0.01 eV per atom on average in the coupling's effect on the formation energy.", "The hull is built from a list of measured and predicted phases of these elements, in the same method. Most of those were relaxed by a learned potential and then loosely by DFT, which in a few left the potential's cell as it was.", "In our tests the cohesive energies of 22 transition metals missed by 0.4 eV per atom on average, and a compound carries its elements' errors in proportion.", "The formation energy is relative to bcc Cs, fcc Ag, hcp Sc (ferromagnetic in r²SCAN+rVV10, unlike the real metal; the moments lower that metal by about 40 meV per Sc atom) and solid I₂.", "Our list of phases has no other structure of this formula, so none was compared.", "The relaxed crystal is itself among the listed phases, one from the Materials Project.", "r²SCAN+rVV10 puts Cu's and Ag's filled d levels too high, so such a compound's gap is typically 1 to 2 eV too narrow, and can close.", "With spin–orbit coupling a gap in r²SCAN+rVV10 is usually too narrow, so it needn't be nearer the real one than the gap without."], "structure": {"cell": {"a": 11.728}, "sites": [["Cs", "8c", 0.25, 0.25, 0.25], ["Ag", "4a", 0, 0, 0], ["Sc", "4b", 0.5, 0.5, 0.5], ["I", "24e", 0.2546, 0, 0]], "relaxed_in": "r²SCAN+rVV10", "before_relaxation": {"source": "a calculated one from the Open Quantum Materials Database", "space_group": "Fm-3m", "cell": {"a": 11.897}, "sites": [["Cs", "8c", 0.25, 0.25, 0.25], ["Ag", "4a", 0, 0, 0], ["Sc", "4b", 0.5, 0.5, 0.5], ["I", "24e", 0.2554, 0, 0]]}}, "values": {"formation_energy_eV_per_atom": -1.361, "energy_above_hull_meV_per_atom": 21, "cohesive_energy_eV_per_atom": 3.13, "band_gap_eV": 2.46, "gap_is_direct": false, "least_direct_gap_eV": 2.54, "density_g_per_cm3": 4.86, "volume_Å3_per_atom": 40.33, "magnetic_order": "none", "formation_energy_with_spin_orbit_eV_per_atom": -1.345, "band_gap_with_spin_orbit_eV": 2.23, "least_direct_gap_with_spin_orbit_eV": 2.34, "dimensions_of_bonding": 3, "is_polar": false, "nearest_neighbours_Å": {"Sc–I": 2.88, "Ag–I": 2.99, "Cs–I": 4.15}, "neighbours": {"Cs": "12 I at 4.15 Å [CsI₁₂ cuboctahedron]", "Ag": "6 I at 2.99 Å [AgI₆ octahedron]", "Sc": "6 I at 2.88 Å [ScI₆ octahedron]", "I": "1 Sc at 2.88 Å, 1 Ag at 2.99 Å (Sc–I–Ag 180°) and 4 Cs at 4.15 Å"}, "lowest_mixture_of_other_formulas": [{"formula": "Cs3Sc2I9", "space_group": "P6_3/mmc", "share_of_atoms": 0.7, "formation_energy_eV_per_atom": -1.636, "structure_is_from": "the Materials Project"}, {"formula": "CsAg2I3", "space_group": "Pnma", "share_of_atoms": 0.3, "formation_energy_eV_per_atom": -0.788, "structure_is_from": "the Materials Project"}], "energy_above_that_mixture_meV_per_atom": 21}, "notes_on_the_results": {"notes": ["Through its 6 I, Ag shares corners with 6 Sc. Through its 6 I, Sc shares corners with 6 Ag. That count leaves out Cs.", "No moments survive from a start with parallel spins.", "The band gap is indirect, from L to X. The least direct gap lies at X."], "on_the_method": {"known_error": "On compounds with a large volume per atom in our tests, it missed measured formation enthalpies by 0.06 eV per atom and volumes by 1.7% on average. Its competing phases and elements may have used any of our builds. Put on one zero, their energies agreed within 0.13 meV per atom in nine of ten, but about one magnetic run in fifty ended in another state."}}, "run_times": {"relaxation_and_ground_state": ["The learned potential PET-MAD, first guess at the structure, which DFT may not use (10 atoms): 15 s on 4 vCPUs (AMD EPYC).", "Our DFT code, r²SCAN+rVV10 single point, 2 runs (10 atoms): 10 s (16 k-points) and 18 s (3×3×3 k-mesh, spin-polarised) on 4 vCPUs (Intel Xeon).", "Our DFT code, r²SCAN+rVV10 relaxation (10 atoms, 3×3×3 k-mesh, 5 steps): 18 s on 4 vCPUs (Intel Xeon).", "Our DFT code, r²SCAN+rVV10 relaxation (10 atoms, 5×5×5 k-mesh, 2 steps): 4 s on 16 vCPUs (AMD EPYC).", "Our DFT code, r²SCAN+rVV10 single point with band energies, 2 runs (10 atoms, 3×3×3 k-mesh): 16 s (bands at 22 k-points) and 25 s (bands at 21 k-points) on 4 vCPUs (Intel Xeon).", "Our DFT code, r²SCAN+rVV10+SOC single point with band energies, 2 runs (10 atoms, 16 k-points): 6 s (with a search for the band edges over many further k-points) and 9 s (bands at 8 k-points) on 16 vCPUs.", "Together these used 12 vCPU-minutes."]}}